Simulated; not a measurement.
{"formula": "C20H11ClN2O3", "space_group": "P-1", "property": "Bader charges", "method": {"name": "r²SCAN+rVV10, with Bader's analysis of the density", "program": "our DFT code", "known_error": "In our tests on over 100 crystals, our DFT code's and VASP's mean charges of an element differed by 0.01 e in the median, and by about 0.3 e at most, in perchlorates, where our DFT code's match a calculation with all the electrons."}, "notes": ["Sites are numbered by element in the order of the structure's list, and are given only where an element's atoms differ by 0.05 e or more.", "A Bader charge is not an oxidation state: in a salt it's usually smaller, and in an alloy it also counts how the atoms share the space.", "Our own script averages the atoms' charges, and gives any maximum of the density on a bond between two like atoms of a non-metal or metalloid to those atoms."], "caution": "The crystal's structure or ground state is in some doubt; see the notes after the results.", "values": {"mean_charges_e": {"C": 0.23, "H": 0.16, "O": -1.16, "N": -1.32, "Cl": -0.28}, "charges_of_unlike_sites_e": {"C1": 1.03, "C2": -0.02, "C3": -0.03, "C4": -0.04, "C5": -0.02, "C6": 0.04, "C7": -0.03, "C8": 0.11, "C9": -0.02, "C10": 1.03, "C11": -0.02, "C12": -0.02, "C13": 0.46, "C14": 0.02, "C15": 0.18, "C16": 0.87, "C17": -0.03, "C18": 1.14, "C19": 0.02, "C20": 0.01, "H1": 0.05, "H2": 0.08, "H3": 0.09, "H4": 0.09, "H5": 0.08, "H6": 0.1, "H7": 0.08, "H8": 0.08, "H9": 0.5, "H10": 0.09, "H11": 0.52}, "mean_basin_volumes_Å3": {"C": 9.5, "H": 5.6, "O": 16.4, "N": 18.7, "Cl": 29.3}}, "structure": {"cell": {"a": 8.155, "b": 9.118, "c": 10.852, "alpha": 92.99, "beta": 95.35, "gamma": 112.23}, "sites": [["C", "2i", 0.0128, 0.2439, 0.1587], ["C", "2i", 0.01, 0.7355, 0.1893], ["C", "2i", 0.052, 0.2362, 0.0287], ["C", "2i", 0.0472, 0.7242, 0.067], ["C", "2i", 0.1271, 0.2171, 0.785], ["C", "2i", 0.1305, 0.7028, 0.8147], ["C", "2i", 0.1393, 0.8679, 0.5192], ["C", "2i", 0.164, 0.6906, 0.6821], ["C", "2i", 0.1899, 0.1903, 0.0022], ["C", "2i", 0.187, 0.6667, 0.0387], ["C", "2i", 0.1966, 0.007, 0.4607], ["C", "2i", 0.2285, 0.1821, 0.8808], ["C", "2i", 0.221, 0.6604, 0.9071], ["C", "2i", 0.2351, 0.8493, 0.6265], ["C", "2i", 0.2826, 0.598, 0.6708], ["C", "2i", 0.2974, 0.5443, 0.5514], ["C", "2i", 0.352, 0.1334, 0.5106], ["C", "2i", 0.3828, 0.576, 0.7718], ["C", "2i", 0.393, 0.9771, 0.6723], ["C", "2i", 0.4515, 0.1189, 0.6168], ["H", "2i", 0.0144, 0.7704, 0.4842], ["H", "2i", 0.033, 0.6241, 0.6288], ["H", "2i", 0.0891, 0.7062, 0.2625], ["H", "2i", 0.1206, 0.02, 0.3779], ["H", "2i", 0.1581, 0.2089, 0.6905], ["H", "2i", 0.2654, 0.1625, 0.0784], ["H", "2i", 0.3381, 0.1489, 0.8605], ["H", "2i", 0.3948, 0.2435, 0.4669], ["H", "2i", 0.4387, 0.5111, 0.1511], ["H", "2i", 0.4264, 0.784, 0.3435], ["H", "2i", 0.4325, 0.4874, 0.3083], ["O", "2i", 0.0961, 0.2072, 0.2428], ["O", "2i", 0.2701, 0.6224, 0.1181], ["O", "2i", 0.3536, 0.6083, 0.8905], ["N", "2i", 0.303, 0.5016, 0.4495], ["N", "2i", 0.4889, 0.4794, 0.2295], ["Cl", "2i", 0.4729, 0.0358, 0.1967]], "relaxed_in": "r²SCAN+rVV10", "starting_structure": "a measured one from the Crystallography Open Database"}, "ground_state": {"method": "r²SCAN+rVV10", "program": "our DFT code", "energy_above_hull_meV_per_atom": 311, "magnetic_order": "none"}, "notes_on_the_results": {"notes": ["The remaining notes are on the crystal's structure and ground state.", "Its volume ends 7% smaller than in the measured structure from which it began. The calculation leaves out thermal and zero-point expansion.", "In our tests on crystals of molecules, so narrow a gap in r²SCAN+rVV10 was typically 25 to 40% narrower than HSE06's, which may itself be too narrow."]}, "run_times": {"this_property": ["Our DFT code, r²SCAN+rVV10 single point with Bader charges (74 atoms, 60 k-points): 1.8 min on 16 vCPUs (Intel Xeon)."]}}